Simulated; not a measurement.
{"formula": "BaEuMnS3", "space_group": "Cmcm", "property": "relaxed structure and formation energy", "method": {"name": "r²SCAN+rVV10", "program": "dft"}, "notes": ["A learned potential took the relaxation's first steps, and DFT finished it. No distortion of lower symmetry was looked for, except any that an order of spins or orbitals brings, so the crystal may be unstable against one.", "The hull is built from a list of measured and predicted phases of these elements, in the same method. Most of those were relaxed by a learned potential and then loosely by DFT, which in a few left the potential's cell as it was.", "In our tests the cohesive energies of 22 transition metals missed by 0.4 eV per atom on average, and a compound carries its elements' errors in proportion.", "A label such as S1 counts that element's sites, in the structure's order.", "Our list of phases has no other structure of this formula, so none was compared.", "r²SCAN can make the volume of a compound of divalent Eu 5% too small.", "r²SCAN+rVV10 can give a metal moments that are too large, or that the real one lacks, and can choose the wrong order."], "caution": "Some of these results are doubtful; see the notes after them.", "structure": {"cell": {"a": 4.15, "b": 13.636, "c": 10.823}, "sites": [["Ba", "4c", 0, 0.2552, 0.25], ["Eu", "4a", 0, 0, 0], ["Mn", "4c", 0, 0.5326, 0.25], ["S", "4c", 0, 0.9329, 0.25], ["S", "8f", 0, 0.3637, 0.5755]], "relaxed_in": "r²SCAN+rVV10", "before_relaxation": {"source": "a calculated one from the Open Quantum Materials Database", "space_group": "Cmcm", "cell": {"a": 4.168, "b": 13.707, "c": 11.003}, "sites": [["Ba", "4c", 0, 0.2528, 0.25], ["Eu", "4a", 0, 0, 0], ["Mn", "4c", 0, 0.5313, 0.25], ["S", "4c", 0, 0.9333, 0.25], ["S", "8f", 0, 0.3658, 0.58]]}}, "values": {"formation_energy_eV_per_atom": -1.998, "energy_above_hull_meV_per_atom": 50, "cohesive_energy_eV_per_atom": 4.88, "band_gap_eV": 0.0, "states_at_fermi_level_per_eV_per_atom": 0.24, "unenhanced_sommerfeld_coefficient_mJ_per_K2_per_mol_of_atoms": 0.56, "density_g_per_cm3": 4.78, "volume_Å3_per_atom": 25.52, "magnetic_order": "ferrimagnetic", "kind_of_order_is_decided_in_this_method": false, "net_moment_μB_per_formula_unit": 2.0, "dimensions_of_bonding": 3, "is_polar": false, "nearest_neighbours_Å": {"Mn–S": 2.36, "Eu–S": 2.86, "Ba–S": 3.19}, "neighbours": {"Ba": "8 S (2 at 3.19, 4 at 3.24 and 2 at 3.82 Å) and 3 Mn (2 at 3.68 and 1 at 3.78 Å) [1 more S at 4.39 Å]", "Eu": "6 S (2 at 2.86 and 4 at 2.90 Å) and 4 Mn at 3.44 Å [EuS₆ octahedron, angles 86 to 94°]", "Mn": "4 S (2 at 2.36 and 2 at 2.48 Å) and 4 Eu at 3.44 Å [MnS₄ tetrahedron, angles 106 to 114°]", "S1": "2 Mn at 2.48 Å (114° apart), 2 Eu at 2.86 Å and 2 Ba at 3.19 Å", "S2": "1 Mn at 2.36 Å, 2 Eu at 2.90 Å and 3 Ba (2 at 3.24 and 1 at 3.82 Å)"}, "lowest_mixture_of_other_formulas": [{"formula": "BaMnS2", "space_group": "Pnma", "share_of_atoms": 0.667, "formation_energy_eV_per_atom": -1.825, "structure_is_from": "the Materials Project"}, {"formula": "EuS", "space_group": "Fm-3m", "share_of_atoms": 0.333, "formation_energy_eV_per_atom": -2.493, "structure_is_from": "the Materials Project"}], "energy_above_that_mixture_meV_per_atom": 50}, "notes_on_the_results": {"notes": ["The states at the Fermi level are averaged over about 0.1 eV. Its bands overlap so little that this average may be what gives it most of them, so they and the Sommerfeld coefficient are only rough.", "Through its 8 S, Ba shares faces with 2 Ba, edges with 4 Ba, 6 Eu and 3 Mn, and corners with 4 Eu and 4 Mn. Through its 6 S, Eu shares edges with 6 Ba, 2 Eu and 4 Mn, and corners with 4 Ba and 2 Eu (Eu–S–Eu 143°). Through its 4 S, Mn shares edges with 3 Ba and 4 Eu, and corners with 4 Ba and 2 Mn (Mn–S–Mn 114°).", "The formation energy is relative to bcc Ba, distorted bcc Eu (antiferromagnetic in r²SCAN+rVV10), antiferromagnetic δ-Mn (lower in r²SCAN+rVV10 than its usual form) and orthorhombic S₈.", "The magnetic order is undecided, since the lowest states are too close to rank with confidence.", "It has no gap, as the valence and conduction bands overlap, by at least 0.03 eV. r²SCAN puts europium's filled 4f states too high, which often closes a gap, and then makes its magnetic order unreliable. In that functional the crystal's electrons nearly fill whole bands, so the real one may well be a semiconductor."], "on_the_method": {"known_error": "On compounds with a large volume per atom in our tests, it missed measured formation enthalpies by 0.06 eV per atom and volumes by 1.7% on average. Its competing phases and elements may have used any of our builds. Put on one zero, their energies agreed within 0.13 meV per atom in nine of ten, but about one magnetic run in fifty ended in another state."}}, "run_times": {"relaxation_and_ground_state": ["The learned potential PET-OMat, first guess at the structure, which DFT may not use (12 atoms): 6 s on 4 vCPUs (AMD EPYC).", "r²SCAN+rVV10 single point (12 atoms, 48 k-points, spin-polarised): 26 s on 4 vCPUs (Intel Xeon).", "r²SCAN+rVV10 single point, 11 runs (spin-polarised): from 5 s (12 atoms, 120 k-points, light settings) to 45 s (24 atoms, 144 k-points) on 16 vCPUs, summing to 3.2 min.", "r²SCAN+rVV10 relaxation (12 atoms, 144 k-points, spin-polarised, 6 steps): 2.6 min on 16 vCPUs (Intel Xeon).", "r²SCAN+rVV10 single point, 4 runs (12 atoms, spin-polarised): from 12 s (120 k-points, light settings) to 36 s (144 k-points, light settings) on 16 vCPUs, summing to 1.9 min.", "r²SCAN+rVV10 relaxation, 2 runs (spin-polarised, 5 steps): 25 s (12 atoms, 144 k-points) and 2.1 min (24 atoms, 72 k-points) on 16 vCPUs (Intel Xeon).", "r²SCAN+rVV10 single point with band energies, 5 runs (12 atoms, 288 k-points, spin-polarised): from 10 s (bands at 8 k-points) to 34 s (bands at 150 k-points) on 16 vCPUs, summing to 1.7 min.", "Together these used 3.2 vCPU-hours."]}}